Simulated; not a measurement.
{"formula": "BaB2O4", "space_group": "R3c", "property": "large polarons", "method": {"name": "r²SCAN, by Fröhlich's model and Feynman's solution of it, from the band masses, the Born charges and the vibrations at Γ", "program": "dft", "known_error": "In our tests on six simple semiconductors and halides, the electrons' coupling lay within 20% of the value that follows from measurements in five (listed by Devreese, arXiv:cond-mat/0004497) and was half of it in CuCl (whose measured phonon we took from memory), and holes, edges of d or f bands and compounds of Pb, Bi or Po weren't tested."}, "notes": ["Masses are in electron masses, at the polar phonons' energy from each band edge, and α is the Fröhlich coupling. The model leaves out short-range forces, which can trap a carrier whatever its α.", "Here k is in the reciprocal vectors of the cell that is given.", "The remaining notes are on the crystal's structure and ground state.", "A real form can lie above another if it is made at high pressure or temperature. DFT can also misrank two forms, as r²SCAN puts rutile above anatase, and hcp Co above bcc.", "The gap in r²SCAN is typically 20 to 30% too narrow, by our tests."], "values": {"electron_frohlich_coupling": 3.35, "electron_polaron_binding_meV": 152, "electron_polaron_mass_m_e": 1.1, "hole_frohlich_coupling": 10.8, "hole_polaron_binding_meV": null, "hole_polaron_mass_m_e": null, "mean_longitudinal_polar_phonon_meV": 43}, "structure": {"cell": {"a": 12.57, "c": 12.701}, "sites": [["Ba", "18b", 0.0032, 0.3601, 0], ["B", "18b", 0.1232, 0.0221, 0.1382], ["B", "18b", 0.1296, 0.0426, 0.8761], ["O", "18b", 0.0218, 0.1186, 0.6357], ["O", "18b", 0.0413, 0.1241, 0.3782], ["O", "18b", 0.1417, 0.4288, 0.8116], ["O", "18b", 0.1696, 0.4177, 0.5374]], "relaxed_in": "r²SCAN", "starting_structure": "a measured one from the Crystallography Open Database"}, "ground_state": {"method": "r²SCAN", "program": "dft", "energy_above_hull_meV_per_atom": 8, "magnetic_order": "none"}, "notes_on_the_results": {"notes": ["ε∞ is 2.69 and ε₀ is 7.58, and 1/ε∞ − 1/ε₀, as a mean over directions, is 0.240. The longitudinal polar modes that screen most lie between 20 and 187 meV. One mean stands for them only roughly.", "Electrons, at Γ: the conductivity mass is 0.51, and α uses ⟨√m⟩² = 0.52. Summed over the polar modes, α is 3.35, and with a mean phonon of 43 meV the length √(ħ/2mω) is 13.0 Å. The polaron is bound by 152 meV, and its mass is 1.1.", "Holes, at the zone-boundary point k = (0, 1, 0.5): the conductivity mass is 5.1, and α uses ⟨√m⟩² = 5.3, over 2 bands. Summed over the polar modes, α is 10.84, and with a mean phonon of 43 meV the length √(ħ/2mω) is 4.1 Å. The polaron is bound by 653 meV, and its mass is 860. The bands' mixing, which is left out, would make the polaron heavier. The polaron's binding and mass count as no value, since so strongly coupled a carrier may well trap itself and hop, which a large polaron's model doesn't describe.", "The remaining notes are on the crystal's structure and ground state.", "The crystal lies 8 meV per atom above another structure of this formula, one from our own calculations in space group P2_1/c."]}, "run_times": {"this_property": ["r²SCAN DFPT Γ-point phonons, permittivity and Born charges with their ground state (42 atoms, 3×3×3 k-mesh, further k-points of its own for the field's response): 3.2 min on 16 vCPUs (AMD EPYC).", "r²SCAN single point with band energies, 3 runs (42 atoms, 3×3×3 k-mesh): from 13 s (bands at 6 k-points) to 43 s (bands at 56 k-points) on 16 vCPUs (AMD EPYC), summing to 96 s.", "r²SCAN single point with band energies (42 atoms, 3×3×3 k-mesh, bands at 3 k-points): 24 s on 4 vCPUs (AMD EPYC).", "Together these used 79 vCPU-minutes."]}}